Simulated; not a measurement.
{"formula": "La4CuAg", "space_group": "P4/mmm", "property": "magnetic ground state among collinear orders", "method": {"name": "r²SCAN", "program": "dft", "known_error": "On metals with no moment on V to Ni or in an f shell in our tests, it told rightly whether a magnet has a net moment or is an antiferromagnet in 4 of 7, gave moments to 7 of 18 that have no magnetic order, and made weak magnets' moments several times too large. Its competing phases and elements may have used any of our builds. Put on one zero, their energies agreed within 0.13 meV per atom in nine of ten, but about one magnetic run in fifty ended in another state."}, "notes": ["The moments are spins alone, and a site's is that within a sphere whose radius is about 0.4 of its atom's shortest bond.", "A label such as La1 counts that element's sites, in the structure's order.", "r²SCAN can give a metal moments that are too large, or that the real one lacks, and can choose the wrong order."], "caution": "Some of these results are doubtful; see the notes after them.", "values": {"magnetic_order": "ferromagnetic", "kind_of_order_is_decided_in_this_method": true, "net_moment_μB_per_formula_unit": 2.54, "magnetisation_T": 0.16, "site_moments_μB": {"La1": 0.3, "La2": 0.23}, "spin_polarisation_at_fermi_level_percent": -13, "list_of_orders": [{"order": "parallel spins", "energy_meV_per_magnetic_atom": 0}, {"order": "spins opposed in none of the La2–La2 pairs at 3.43 Å, none of the La1–La1 pairs at 3.76 Å and all at 3.83 Å", "energy_meV_per_magnetic_atom": 20}, {"order": "spins opposed in none of the La2–La2 pairs at 3.43 Å, half of the La1–La1 pairs at 3.76 Å and none at 3.83 Å (0.2 μB on only half of the La)", "energy_meV_per_magnetic_atom": 21}, {"order": "spins opposed in all of the La2–La2 pairs at 3.43 Å, none of the La1–La1 pairs at 3.76 Å and none at 3.83 Å", "energy_meV_per_magnetic_atom": 22}]}, "structure": {"cell": {"a": 3.764, "c": 12.813}, "sites": [["La", "2g", 0, 0, 0.3504], ["La", "2h", 0.5, 0.5, 0.1337], ["Cu", "1a", 0, 0, 0], ["Ag", "1d", 0.5, 0.5, 0.5]], "relaxed_in": "r²SCAN", "starting_structure": "a calculated one from the Alexandria database"}, "ground_state": {"method": "r²SCAN", "program": "dft", "energy_above_hull_meV_per_atom": 21}, "notes_on_the_results": {"notes": ["By their coarse meshes of k-points, the list's energies can be several meV off.", "The polarisation is averaged over about 0.1 eV, and is negative since it favours the minority spin.", "This is the lowest state found from 17 collinear starts. The list's distances and energies, per La, are from rougher runs with fewer k-points, on the structure relaxed from parallel spins. With the two compared states relaxed and with the full k-points, the best other state (spins opposed in none of the La2–La2 pairs at 3.43 Å, half of La1–La1 at 3.76 Å and none at 3.83 Å) lies 19.9 meV per La higher. The list leaves out further states, from +35 up."]}}